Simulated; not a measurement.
{"formula": "Hf6PdSb2", "space_group": "P-62m", "property": "Mössbauer parameters", "of": {"nucleus": "121Sb"}, "method": {"name": "r²SCAN", "program": "dft", "known_error": "In our tests its isomer shifts missed 16 measured ones by 0.5 mm/s on average, and its quadrupole couplings missed 83 measured ones of various elements, three of them Sb's, by 10% in the median."}, "notes": ["The parameters are for atoms at rest. Velocities are for the γ ray of 37.13 keV. The coupling is eQVzz, for the ground level's tabulated quadrupole moment Q of −543 mb (Stone, IAEA, INDC(NDS)-0833, 2021).", "The isomer shift is against InSb, from the density at the nucleus by a straight line that is fitted to the measured shifts of 16 sites. In our tests that line put InSb itself at +0.47 mm/s, and not at zero. How well it ranks similar crystals hasn't been tested.", "Spin–orbit coupling is left out, which can move the gradients at and beside Hf and Sb. In our tests it moved some heavy elements' by next to nothing, and Bi's in Bi₂Se₃ by over half."], "values": {"sites": {"Sb": {"isomer_shift_mm_per_s": 2.38, "quadrupole_coupling_mm_per_s": 0.32, "Vzz_1e21_V_per_m2": -0.73, "asymmetry": 0, "Vzz_axis": "along c"}}}, "structure": {"cell": {"a": 7.763, "c": 3.64}, "sites": [["Hf", "3f", 0.4029, 0, 0], ["Hf", "3g", 0.7489, 0, 0.5], ["Pd", "1a", 0, 0, 0], ["Sb", "2d", "1/3", "2/3", 0.5]], "relaxed_in": "r²SCAN", "starting_structure": "a calculated one from the Alexandria database"}, "ground_state": {"method": "r²SCAN", "program": "dft", "energy_above_hull_meV_per_atom": 0, "magnetic_order": "none"}, "notes_on_the_results": {"notes": ["By Löwdin's projections, Sb's valence shell holds 1.42 s and 3.67 p electrons, of which the p orbital along the axis of Vzz holds 1.21 electrons, and the two across it 1.23 each on average. These counts move charge from anions to cations, so they compare only between sites with like neighbours, and to about 0.03 electron. In our tests an imbalance of under 0.2 electron followed the gradient poorly. In a few test crystals an s electron was worth about −19 mm/s of shift, and a p electron +1."]}, "run_times": {"this_property": ["r²SCAN single point with electric field gradients (9 atoms, 2,662 k-points): 39 s on 16 vCPUs (AMD EPYC).", "r²SCAN single point with electric field gradients (9 atoms, 1,152 k-points): 59 s on 4 vCPUs (AMD EPYC).", "r²SCAN single point (9 atoms, 686 k-points): 60 s on 4 vCPUs (AMD EPYC).", "Together these used 18 vCPU-minutes."]}}